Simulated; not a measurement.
{"formula": "TlHg2InF8", "space_group": "P-1", "property": "spin–orbit splittings at the band edges", "method": {"name": "r²SCAN with spin–orbit coupling", "program": "dft", "known_error": "In our tests on 11 semiconductors with no atom heavier than tellurium, r²SCAN's split-off energies were typically 5% under the measured ones (in Carrier and Wei, arXiv:cond-mat/0403409), while its gaps are usually too narrow, and its spin splittings have had only one test against measurement (Sakano et al., arXiv:1205.3005)."}, "notes": ["The bands, and so the gap, were made self-consistent with spin–orbit coupling, with no atom moved.", "The crystal has an inversion, which with time reversal keeps every level twofold, so no band's spins are split.", "Coordinates of k are in the reciprocal axes of the conventional cell.", "The remaining notes are on the crystal's structure and ground state.", "Without spin–orbit coupling, the gap in r²SCAN of a halide of Tl or Pb is typically about 10% too narrow."], "values": {"r²SCAN_gap_without_the_coupling_eV": 2.01, "r²SCAN_gap_with_the_coupling_eV": 2.01, "valence_top_at": "near k = (0.5, 0.08, −0.5)", "conduction_bottom_at": "Γ", "valence_spin_splitting_meV": 0, "valence_spin_splitting_coefficient_α_eV_Å": 0, "conduction_spin_splitting_meV": 0, "conduction_spin_splitting_coefficient_α_eV_Å": 0}, "structure": {"cell": {"a": 4.665, "b": 5.481, "c": 7.744, "alpha": 96.78, "beta": 92.45, "gamma": 91.22}, "sites": [["Tl", "1a", 0, 0, 0], ["Hg", "2i", 0.4598, 0.4733, 0.7528], ["In", "1b", 0, 0, 0.5], ["F", "2i", 0.0947, 0.7426, 0.2885], ["F", "2i", 0.1329, 0.7803, 0.6829], ["F", "2i", 0.3791, 0.2318, 0.5144], ["F", "2i", 0.4839, 0.2673, 0.0221]], "relaxed_in": "r²SCAN", "starting_structure": "a calculated one from the Alexandria database"}, "ground_state": {"method": "r²SCAN", "program": "dft", "energy_above_hull_meV_per_atom": 60, "magnetic_order": "none"}, "notes_on_the_results": {"notes": ["Without the coupling, neither edge is a threefold level that lies clear of the other bands, so no split-off energy is given."]}, "run_times": {"this_property": ["r²SCAN+SOC single point with band energies (12 atoms, 60 k-points, with a search for the band edges over many further k-points): 18 s on 16 vCPUs (Intel Xeon)."]}}